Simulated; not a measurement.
{"formula": "C4H6N4O3S2", "space_group": "P-1", "property": "electric field gradients and quadrupole couplings", "method": {"name": "r²SCAN+rVV10", "program": "dft", "known_error": "In our tests on 74 crystals, 83 quadrupole couplings of various elements lay typically 10% from the measured ones, and within 25% four times in five, though small ones can be far off."}, "notes": ["The gradients are for atoms at rest. Vzz is the tensor's principal value of largest size. A coupling is the size of eQVzz/h, for the isotope's tabulated quadrupole moment Q (Stone, IAEA, INDC(NDS)-0833, 2021). A site's number counts its element's sites in the structure's order.", "Our tests had no ²H, and no ¹⁴N in a molecule. Where water or a CH₃, NH₃ or NH₄ group turns, a measured coupling is an average, and can be far smaller.", "The remaining notes are on the crystal's structure and ground state.", "In a crystal of molecules, the gap in r²SCAN+rVV10 was typically 35 to 45% narrower than by G₀W₀ in our tests."], "caution": "Some of these results are doubtful; see the notes after them.", "structure": {"cell": {"a": 5.224, "b": 8.763, "c": 9.163, "alpha": 103.42, "beta": 99.73, "gamma": 99.81}, "sites": [["C", "2i", 0.0789, 0.1637, 0.3272], ["C", "2i", 0.1702, 0.822, 0.4817], ["C", "2i", 0.231, 0.6614, 0.2439], ["C", "2i", 0.4132, 0.6544, 0.1347], ["H", "2i", 0.0485, 0.3573, 0.1104], ["H", "2i", 0.0555, 0.8394, 0.0043], ["H", "2i", 0.3067, 0.5804, 0.0209], ["H", "2i", 0.429, 0.4034, 0.8247], ["H", "2i", 0.4633, 0.8867, 0.3726], ["H", "2i", 0.5076, 0.7736, 0.1298], ["O", "2i", 0.0366, 0.5542, 0.2333], ["O", "2i", 0.3136, 0.0352, 0.1191], ["O", "2i", 0.4988, 0.3201, 0.274], ["N", "2i", 0.0984, 0.2506, 0.064], ["N", "2i", 0.1074, 0.9646, 0.7021], ["N", "2i", 0.2509, 0.9575, 0.5925], ["N", "2i", 0.2984, 0.7962, 0.3641], ["S", "2i", 0.0969, 0.3091, 0.4954], ["S", "2i", 0.2757, 0.1912, 0.1918]], "relaxed_in": "r²SCAN+rVV10", "starting_structure": "a measured one from the Crystallography Open Database"}, "values": {"sites": {"C1": {"Vzz_1e21_V_per_m2": -1.28, "asymmetry": 0.92}, "C2": {"Vzz_1e21_V_per_m2": -1.25, "asymmetry": 0.64}, "C3": {"Vzz_1e21_V_per_m2": 3.87, "asymmetry": 0.71}, "C4": {"Vzz_1e21_V_per_m2": 1.2, "asymmetry": 0.35}, "H1": {"Vzz_1e21_V_per_m2": 2.9, "asymmetry": 0.18, "isotope": "2H", "quadrupole_coupling_size_MHz": 0.2, "highest_NQR_line_MHz": 0.159}, "H2": {"Vzz_1e21_V_per_m2": 3.19, "asymmetry": 0.18, "isotope": "2H", "quadrupole_coupling_size_MHz": 0.22, "highest_NQR_line_MHz": 0.175}, "H3": {"Vzz_1e21_V_per_m2": 2.78, "asymmetry": 0.03, "isotope": "2H", "quadrupole_coupling_size_MHz": 0.192, "highest_NQR_line_MHz": 0.146}, "H4": {"Vzz_1e21_V_per_m2": 2.68, "asymmetry": 0.04, "isotope": "2H", "quadrupole_coupling_size_MHz": 0.185, "highest_NQR_line_MHz": 0.141}, "H5": {"Vzz_1e21_V_per_m2": 2.24, "asymmetry": 0.27, "isotope": "2H", "quadrupole_coupling_size_MHz": 0.155, "highest_NQR_line_MHz": 0.126}, "H6": {"Vzz_1e21_V_per_m2": 2.7, "asymmetry": 0.05, "isotope": "2H", "quadrupole_coupling_size_MHz": 0.187, "highest_NQR_line_MHz": 0.143}, "O1": {"Vzz_1e21_V_per_m2": -13.8, "asymmetry": 0.23, "isotope": "17O", "quadrupole_coupling_size_MHz": 8.52, "highest_NQR_line_MHz": 2.53}, "O2": {"Vzz_1e21_V_per_m2": 11.9, "asymmetry": 0.19, "isotope": "17O", "quadrupole_coupling_size_MHz": 7.34, "highest_NQR_line_MHz": 2.18}, "O3": {"Vzz_1e21_V_per_m2": 11.5, "asymmetry": 0.2, "isotope": "17O", "quadrupole_coupling_size_MHz": 7.12, "highest_NQR_line_MHz": 2.12}, "N1": {"Vzz_1e21_V_per_m2": -8.27, "asymmetry": 0.51, "Vzz_axis": "at 72° to the line to its nearest atom, an H", "isotope": "14N", "quadrupole_coupling_size_MHz": 4.09, "highest_NQR_line_MHz": 3.58}, "N2": {"Vzz_1e21_V_per_m2": -9.99, "asymmetry": 0.22, "Vzz_axis": "at 44° to its shortest bond (to C)", "isotope": "14N", "quadrupole_coupling_size_MHz": 4.94, "highest_NQR_line_MHz": 3.98}, "N3": {"Vzz_1e21_V_per_m2": -6.98, "asymmetry": 1.0, "isotope": "14N", "quadrupole_coupling_size_MHz": 3.45, "highest_NQR_line_MHz": 3.45}, "N4": {"Vzz_1e21_V_per_m2": -6.04, "asymmetry": 0.73, "Vzz_axis": "at 90° to the line to its nearest atom, an H", "isotope": "14N", "quadrupole_coupling_size_MHz": 2.98, "highest_NQR_line_MHz": 2.78}, "S1": {"Vzz_1e21_V_per_m2": 16.4, "asymmetry": 0.63, "isotope": "33S", "quadrupole_coupling_size_MHz": 27.5, "highest_NQR_line_MHz": 14.6}, "S2": {"Vzz_1e21_V_per_m2": -2.99, "asymmetry": 0.74, "isotope": "33S", "quadrupole_coupling_size_MHz": 5.02, "highest_NQR_line_MHz": 2.73}}}, "ground_state": {"method": "r²SCAN+rVV10", "program": "dft", "energy_above_hull_meV_per_atom": 236, "magnetic_order": "none"}, "notes_on_the_results": {"notes": ["By Löwdin's projections, N1's p orbital along the axis of Vzz holds 1.75 electrons, and the two across it 1.30 each on average; N2's p orbital along the axis of Vzz holds 1.55 electrons, and the two across it 1.08 each on average; N3's p orbital along the axis of Vzz holds 1.49 electrons, and the two across it 1.15 each on average. These counts move charge from anions to cations, so they compare only between sites with like neighbours, and to about 0.03 electron. In our tests such counts followed large changes of a gradient, but not always those of about 10%.", "Where the asymmetry is near 1, Vzz's sign and axis say little."]}, "run_times": {"this_property": ["r²SCAN+rVV10 single point with electric field gradients (38 atoms, 112 k-points): 27 s on 16 vCPUs (Intel Xeon).", "r²SCAN+rVV10 single point (38 atoms, 112 k-points): 28 s on 16 vCPUs (Intel Xeon).", "Together these used 15 vCPU-minutes."]}}